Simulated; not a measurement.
{"formula": "TlBiVI6", "space_group": "P312", "property": "magnetic ground state among collinear orders", "method": {"name": "r²SCAN+U+rVV10 (U = 1 eV on V)", "program": "dft", "known_error": "On oxides and halides with a U in our tests, it told rightly whether a magnet has a net moment or is an antiferromagnet in 158 of 184, missed measured ordered moments by 0.3 μB on average, and gave an order to 10 of 11 that really have none. Its competing phases and elements may have used any of our builds. Put on one zero, their energies agreed within 0.13 meV per atom in nine of ten, but about one magnetic run in fifty ended in another state."}, "notes": ["The moments are spins alone, and a site's is that within a sphere whose radius is about 0.4 of its atom's shortest bond.", "The values with spin–orbit coupling rest on a further run, with no atom moved and the spins started along c. All the others leave it out.", "In our tests on five chlorides and bromides, the gap in r²SCAN with a U was up to 1.5 eV too narrow.", "With spin–orbit coupling a gap in r²SCAN+U+rVV10 is usually too narrow, so it needn't be nearer the real one than the gap without."], "caution": "Some of these results are doubtful; see the notes after them.", "structure": {"cell": {"a": 7.641, "c": 7.368}, "sites": [["Tl", "1a", 0, 0, 0], ["Bi", "1d", "1/3", "2/3", 0.5], ["V", "1f", "2/3", "1/3", 0.5], ["I", "6l", 0.3758, 0.0208, 0.2675]], "relaxed_in": "r²SCAN+U+rVV10 (U = 1 eV on V)", "starting_structure": "a calculated one from the Alexandria database"}, "values": {"magnetic_order": "antiferromagnetic", "kind_of_order_is_decided_in_this_method": true, "net_moment_μB_per_formula_unit": 0.0, "site_moments_μB": {"V": [2.69, -2.69]}, "with_spin_orbit": {"sizes_of_spin_moments_μB": {"V": 2.68}}, "without_it_on_the_same_k_points": {"sizes_of_spin_moments_μB": {"V": 2.69}}, "list_of_orders": [{"order": "the ground state's order (spins opposed in all of the V–V pairs at 7.37 Å and 2/3 at 7.64 Å)", "energy_meV_per_magnetic_atom": -0.8}, {"order": "spins opposed in none of the V–V pairs at 7.37 Å and 2/3 at 7.64 Å", "energy_meV_per_magnetic_atom": -0.4}, {"order": "spins opposed in all of the V–V pairs at 7.37 Å and none at 7.64 Å", "energy_meV_per_magnetic_atom": -0.2}, {"order": "parallel spins", "energy_meV_per_magnetic_atom": 0}]}, "ground_state": {"method": "r²SCAN+U+rVV10", "program": "dft", "energy_above_hull_meV_per_atom": 45}, "notes_on_the_results": {"notes": ["By their coarse meshes of k-points, the list's energies can be several meV off.", "Spins are opposed in all of the V–V pairs at 7.37 Å and in 2/3 at 7.64 Å. The spins form alternating (101) layers, 4.9 Å apart. With its spins parallel, the net moment is 3.00 μB per formula unit, which counts the spin outside the spheres too. The spins lie 7.4 Å or more apart and hardly couple, so they would be paramagnetic at all but the lowest temperatures.", "This is the lowest state found from five collinear starts. The list's distances and energies, per V, are from rougher runs with fewer k-points, on the structure relaxed from parallel spins. With the full k-points, and relaxed only where that promised a gain, this state lies 0.8 meV per V below parallel spins. Relaxing this order promised next to no gain, so its structure is the one to which the parallel start relaxed. The list leaves out the state without moments, which lies at +2970.", "The ground state's band edges weren't searched for again with spin–orbit coupling, so its gap with that may be too wide."]}}